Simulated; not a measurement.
{"formula": "Y3FeSn3", "space_group": "C2/m", "property": "relaxed structure and formation energy", "method": {"name": "r²SCAN", "program": "dft", "known_error": "On magnetic metals in our tests, it missed measured formation enthalpies by 0.08 eV per atom and volumes by 2% on average. Its competing phases and elements may have used any of our builds. Put on one zero, their energies agreed within 0.13 meV per atom in nine of ten, but about one magnetic run in fifty ended in another state."}, "notes": ["A learned potential took the relaxation's first steps, and DFT finished it. No distortion of lower symmetry was looked for, except any that an order of spins or orbitals brings, so the crystal may be unstable against one.", "The values with spin–orbit coupling rest on a further run, with no atom moved and the spins started along c. All the others leave it out.", "The hull is built from a list of measured and predicted phases of these elements, in the same method. Most of those were relaxed by a learned potential and then loosely by DFT, which in a few left the potential's cell as it was.", "In our tests the cohesive energies of 22 transition metals missed by 0.4 eV per atom on average, and a compound carries its elements' errors in proportion.", "The states at the Fermi level are averaged over about 0.1 eV.", "A label such as Y1 counts that element's sites, in the structure's order.", "The formation energy is relative to hcp Y (ferromagnetic in r²SCAN, unlike the real metal; the moments lower that metal by about 40 meV per Y atom), ferromagnetic bcc Fe and grey Sn.", "Our list of phases has no other structure of this formula, so none was compared.", "r²SCAN puts the magnetic metals Cr, Fe and Co too low in energy beside many of their compounds, so one that has been made can seem unstable, most of all where that element is among its competing phases. In our tests, the formation energies of CoSb, Co₂P, Zr₂Co, HfCo₂, FeGe, FeSi and Cr₃Si lay about 0.1 to 0.2 eV per atom above measured ones, but those of Pt's alloys with Cr or Fe (CrPt₃, FePt, FePt₃ and Fe₃Pt) lay about as far below. r²SCAN puts grey tin, the reference for Sn, about 0.1 eV per atom too far below white tin, the metal (against the real difference in Mehl et al., arXiv:2010.07168). So a metal's formation energy can be about 0.1 eV too high for each Sn atom, as our fit to measured intermetallics also finds, with a wide scatter. That changes its energy above the hull only where elemental Sn is a competing phase.", "r²SCAN can give a metal moments that are too large, or that the real one lacks, and can choose the wrong order."], "caution": "Some of these results are doubtful; see the notes after them.", "structure": {"cell": {"a": 11.286, "b": 4.489, "c": 14.824, "beta": 110.08}, "sites": [["Y", "4i", 0.0294, 0, 0.3825], ["Y", "4i", 0.0931, 0, 0.919], ["Y", "4i", 0.2441, 0, 0.2286], ["Fe", "4i", 0.263, 0, 0.596], ["Sn", "4i", 0.3568, 0, 0.4518], ["Sn", "4i", 0.367, 0, 0.9253], ["Sn", "4i", 0.4636, 0, 0.7602]], "relaxed_in": "r²SCAN", "before_relaxation": {"source": "a guess, made by putting other elements into a known structure and scaling its cell", "space_group": "C2/m", "cell": {"a": 11.145, "b": 4.464, "c": 14.836, "beta": 109.58}, "sites": [["Y", "4i", 0.0253, 0, 0.3831], ["Y", "4i", 0.0939, 0, 0.9194], ["Y", "4i", 0.2425, 0, 0.2339], ["Fe", "4i", 0.2585, 0, 0.6095], ["Sn", "4i", 0.3488, 0, 0.4589], ["Sn", "4i", 0.3679, 0, 0.9237], ["Sn", "4i", 0.4675, 0, 0.7597]]}}, "values": {"formation_energy_eV_per_atom": -0.649, "energy_above_hull_meV_per_atom": 83, "cohesive_energy_eV_per_atom": 4.48, "band_gap_eV": 0.0, "states_at_fermi_level_per_eV_per_atom": 0.45, "unenhanced_sommerfeld_coefficient_mJ_per_K2_per_mol_of_atoms": 1.05, "density_g_per_cm3": 6.39, "volume_Å3_per_atom": 25.19, "magnetic_order": "antiferromagnetic", "kind_of_order_is_decided_in_this_method": true, "net_moment_μB_per_formula_unit": 0.0, "formation_energy_with_spin_orbit_eV_per_atom": -0.65, "band_gap_with_spin_orbit_eV": 0.0, "states_at_fermi_level_with_spin_orbit_per_eV_per_atom": 0.45, "dimensions_of_bonding": 3, "is_polar": false, "nearest_neighbours_Å": {"Fe–Sn": 2.59, "Sn–Sn": 3.0, "Y–Sn": 3.06}, "neighbours": {"Y1": "7 Sn at 3.10 to 3.48 Å, 4 Fe (2 at 3.18, 1 at 3.35 and 1 at 3.42 Å) and 4 Y (1 at 3.76, 1 at 3.85 and 2 at 3.95 Å)", "Y2": "7 Sn at 3.06 to 3.42 Å and 4 Y (1 at 3.68, 1 at 3.69 and 2 at 4.00 Å)", "Y3": "6 Sn at 3.11 to 3.29 Å, 2 Fe at 3.46 Å and 6 Y at 3.68 to 4.00 Å", "Fe": "4 Sn (2 at 2.59, 1 at 2.69 and 1 at 2.70 Å) and 6 Y at 3.18 to 3.46 Å", "Sn1": "3 Fe (2 at 2.59 and 1 at 2.69 Å), 1 Sn at 3.05 Å and 6 Y at 3.11 to 3.48 Å", "Sn2": "2 Sn at 3.00 and 3.06 Å and 7 Y (1 at 3.06, 4 at 3.14 and 2 at 3.42 Å)", "Sn3": "1 Fe at 2.70 Å, 1 Sn at 3.00 Å and 7 Y at 3.10 to 3.29 Å"}, "shortest_distances_of_other_pairs_Å": {"Fe–Fe": 3.56}, "lowest_mixture_of_other_formulas": [{"formula": "YSn", "space_group": "Cmcm", "share_of_atoms": 0.857, "formation_energy_eV_per_atom": -0.853, "structure_is_by_analogy": true}, {"formula": "Fe", "share_of_atoms": 0.143}], "energy_above_that_mixture_meV_per_atom": 83}, "notes_on_the_results": {"notes": ["A non-collinear magnetic order, of which none was calculated, is likely to be lower.", "In its magnetic order, a distortion shifts atoms by up to 0.04 Å, which is averaged out in the structure that is given."]}, "run_times": {"relaxation_and_ground_state": ["The learned potential PET-OMat, first guess at the structure, which DFT may not use (14 atoms): 14 s on 4 vCPUs (AMD EPYC).", "r²SCAN single point (14 atoms, 36 k-points, spin-polarised): 47 s on 4 vCPUs (Intel Xeon).", "r²SCAN single point, 21 runs: from 7 s (14 atoms, 120 k-points, light settings) to 5.6 min (56 atoms, 72 k-points, spin-polarised) on 16 vCPUs, summing to 20 min.", "r²SCAN relaxation, 3 runs (spin-polarised, 6 steps): from 41 s (14 atoms, 120 k-points) to 7.1 min (56 atoms, 36 k-points) on 16 vCPUs, summing to 12 min.", "r²SCAN single point with band energies (28 atoms, 144 k-points, bands at 208 k-points, spin-polarised): 3.2 min on 16 vCPUs (AMD EPYC).", "r²SCAN single point with density of states (28 atoms, 30 k-points, 240-point k-mesh for the density of states, spin-polarised): 1.7 min on 16 vCPUs (AMD EPYC).", "r²SCAN+SOC single point with density of states (28 atoms, 30 k-points, 240-point k-mesh for the density of states): 7.0 min on 16 vCPUs (Intel Xeon).", "Together these used 12 vCPU-hours."]}}